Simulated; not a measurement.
{"formula": "KAlMo2O8", "space_group": "P-3m1", "property": "spin–orbit splittings at the band edges", "method": {"name": "r²SCAN with spin–orbit coupling", "program": "dft", "known_error": "In our tests on 11 semiconductors with no atom heavier than tellurium, r²SCAN's split-off energies were typically 5% under the measured ones (in Carrier and Wei, arXiv:cond-mat/0403409), while its gaps are usually too narrow, and its spin splittings have had only one test against measurement (Sakano et al., arXiv:1205.3005)."}, "notes": ["The bands, and so the gap, were made self-consistent with spin–orbit coupling, with no atom moved.", "The crystal has an inversion, which with time reversal keeps every level twofold, so no band's spins are split.", "The remaining notes are on the crystal's structure and ground state.", "In a wide-gap oxide of Ti, V, Nb, Ta, Mo or W, the gap in r²SCAN is typically 0 to 15% below the measured edge of absorption, by our tests."], "structure": {"cell": {"a": 5.554, "c": 7.024}, "sites": [["K", "1a", 0, 0, 0], ["Al", "1b", 0, 0, 0.5], ["Mo", "2d", "1/3", "2/3", 0.2618], ["O", "2d", "1/3", "2/3", 0.0166], ["O", "6i", 0.158, 0.842, 0.341]], "relaxed_in": "r²SCAN", "starting_structure": "a calculated one from the Materials Project"}, "values": {"r²SCAN_gap_without_the_coupling_eV": 4.36, "r²SCAN_gap_with_the_coupling_eV": 4.35, "valence_top_at": "Γ", "conduction_bottom_at": "Γ", "valence_spin_splitting_meV": 0, "valence_spin_splitting_coefficient_α_eV_Å": 0, "conduction_spin_splitting_meV": 0, "conduction_spin_splitting_coefficient_α_eV_Å": 0}, "ground_state": {"method": "r²SCAN", "program": "dft", "energy_above_hull_meV_per_atom": 0, "magnetic_order": "none"}, "notes_on_the_results": {"notes": ["Without the coupling, neither edge is a threefold level that lies clear of the other bands, so no split-off energy is given."]}, "run_times": {"this_property": ["r²SCAN+SOC single point with band energies (12 atoms, 4×4×4 k-mesh, with a search for the band edges over many further k-points): 7 s on 16 vCPUs (AMD EPYC)."]}}